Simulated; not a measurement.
{"formula": "Ti3Zn3N", "space_group": "Fd-3m", "property": "orbital make-up of the electronic states", "method": {"name": "r²SCAN, with Löwdin's projections of the states", "program": "our DFT code", "known_error": "In our tests on 61 crystals, our DFT code and VASP agreed within 0.05 eV on a centre and 1 point on a share nine times in ten, but another choice of orbitals often changes a share by 10 to 60% of itself, and typically moves a centre by 0.1 eV, or by 0.3 for an early metal's d and 0.7 for a metal's p."}, "notes": ["Our DFT code projects the states on free atoms' orbitals, made orthogonal by Löwdin's method, and our own script averages over energy, so counts and shares are approximate.", "A shell's centre is the mean energy of the middle 80% of its filled states, over all its element's atoms, and its marks are the means around their 10% and 90% points. Its count includes its share of the bonds, so a formally empty shell has one too.", "What a shell has below the lowest energy that is counted, as in the 2s bands of N, O and F, is left out, so its count can be short.", "In our tests against measurement (in arXiv:1505.05245 and arXiv:2007.11150), r²SCAN put the d states of Zn and Cd 1.6 to 3.2 eV too high.", "Energies are from the Fermi level, and states are counted down to −12 eV, or −17 for Zn 3d. A shell may have gaps between its marks, so its centre is a mean and needn't be a level. Weight in a distant band can pull a mark far out, and the centre too.", "Densities of states are of both spins, and are converged to about 5%, except beside narrow peaks and in dips. Those at the Fermi level are averaged over about 0.1 eV, so beside a steep edge they take in its tail.", "The rest of the states lies in shells that aren't named, such as most elements' outer s, or in no orbital, as between the atoms. Most metals' empty p shells aren't projected on, so their neighbours' counts and shares take in part of that weight."], "caution": "The crystal's structure or ground state is in some doubt; see the notes after the results.", "structure": {"origin_choice": 2, "cell": {"a": 11.4}, "sites": [["Ti", "48f", 0.4446, 0.125, 0.125], ["Zn", "16c", 0, 0, 0], ["Zn", "32e", 0.2089, 0.2089, 0.2089], ["N", "16d", 0.5, 0.5, 0.5]], "relaxed_in": "r²SCAN", "starting_structure": "a calculated one from the Materials Project"}, "values": {"filled_shells": {"Ti 3d": {"electrons_per_atom": 2.9, "centre_eV": -1.84, "lower_mark_eV": -5.4, "upper_mark_eV": -0.2}, "Zn 3d": {"electrons_per_atom": 9.9, "centre_eV": -7.57, "lower_mark_eV": -8.2, "upper_mark_eV": -7.0}, "N 2p": {"electrons_per_atom": 4.2, "centre_eV": -5.03, "lower_mark_eV": -6.2, "upper_mark_eV": -3.9}}, "states_at_the_fermi_level_per_eV_per_atom": 0.6, "mean_states_per_eV_per_atom_in_ranges_from_the_fermi_level": {"−1.5 to 0 eV": 0.63, "−0.3 to 0 eV": 0.79, "0 to 0.3 eV": 0.66, "0 to 1.5 eV": 0.51}, "shares_at_the_fermi_level_percent": {"Ti 3d": 84, "N 2p": 1, "Zn 3d": 1, "the rest": 14}, "states_at_the_fermi_level_per_eV_per_atom_of_its_element": {"Ti 3d": 1.18, "Zn 3d": 0.019, "N 2p": 0.061}}, "ground_state": {"method": "r²SCAN", "program": "our DFT code", "energy_above_hull_meV_per_atom": 0, "magnetic_order": "antiferromagnetic", "kind_of_order_is_decided_in_this_method": false}, "notes_on_the_results": {"notes": ["Within 1.5 eV of the Fermi level the density of states, per eV and atom and averaged over about 0.1 eV, is highest (0.94) at −0.25 eV. It stays above half of that from −0.47 to +0.28 eV. Within 1.5 eV of the Fermi level it is lowest (0.32) at −0.60 eV.", "The remaining notes are on the crystal's structure and ground state.", "The magnetic order is undecided, since the lowest states are too close to rank with confidence. DFT often gives a metal weak moments that the real one lacks, so this one's may not be real."]}, "run_times": {"this_property": ["Our DFT code, r²SCAN single point with density of states (28 atoms, 6×6×6 k-mesh, 10×10×10 k-mesh for the density of states, spin-polarised): 4.3 min on 16 vCPUs (AMD EPYC)."]}}